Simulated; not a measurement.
{"property": "formation energy and charge levels of a defect in a 2D semiconductor or insulator", "host": "monolayer WSe₂ (2H)", "formula": "WSe2", "defect": "S on a site of Se beside S on a site of Se in the same plane of atoms", "symbol": "S_Se–S_Se", "series": ["Atoms on a site of Se, beside another of the same in the same plane of atoms, in monolayer WSe₂, with what is put in changing", "Monolayers with S on the site of an anion beside S on the site of an anion in the same plane of atoms, with the host changing"], "method": "Plane-wave PAW DFT in our DFT code, on a free-standing monolayer that repeats only in its plane, with no symmetry and no vibrations. r²SCAN+rVV10 made 55 rough relaxations in a cell of 48 sites at one k-point, from different sites, remade bonds, random moves and net spins, and from the lowest neutral shapes among 120 relaxations in a learned potential. The search had no starts from the learned potential PET-MAD. In 3,051 other cases its starts gave a neutral form over 0.1 eV (4% of a typical gap) below the other first starts' in 1.0%, and such a form of another defect in 2.4%. That test covered only neutral states. r²SCAN+rVV10 relaxed the lowest few at each charge in the main cell of 108 sites at Γ, and HSE06, which has no dispersion here, relaxed the lowest few of those, and each charge's shape at the next. r²SCAN+rVV10 also tried HSE06's lowest. rev-vdW-DF2 relaxed only r²SCAN+rVV10's lowest, or failing that HSE06's. Each of these three functionals has its own lattice, which is held. Forces were brought under 0.025 eV/Å. The charges from −2 to +2 were tried. The screened hybrid is a single point on HSE06's structure. It is r²SCAN with a share of exact exchange that follows the sheet's calculated screening, from 6% at short range to 100% at long range. Spin–orbit coupling is only in the values that name it, which are single points with any moment along the normal. Each listed charge's lowest state in the main cell was tested by our DFT code's search for lower electronic states. A charged cell is corrected to a lone defect by our own form of the dielectric-slab correction (after Komsa and others, Phys. Rev. X 4, 031044), with r²SCAN+rVV10's static polarisabilities and the far atoms' potentials. The large cell has 243 sites.", "lab_check_and_known_error": "This kind missed its lab check for levels, sites and ionisation energies, and passed it for the type of doping. The levels were measured by tunnelling in Mo and W dichalcogenides on substrates, while these sheets are free, and are themselves uncertain by 0.1 to 0.35 eV. With spin–orbit shifts added, HSE06's one-electron levels missed 21 measured depths by 0.30 eV on average (14% of the gap, against a mark of 10%), mostly by being shallower, and ordered 87% of clearly different pairs rightly. Its charge transition levels missed 12 by 0.29 eV (15%), the screened hybrid's by 0.27 (14%), and both ordered only 55% rightly. HSE06 had the measured type of doping in 24 of 26 cases, and the site, shape or spin in 10 of 14, some of them measured on thicker crystals, and two hosts' ionisation energies missed by 3% on average. Before doubtful measurements were set aside those were 25 of 29, 10 of 15 and, for three hosts, 6%. No formation energy was checked against a measurement. In r²SCAN+rVV10, and mostly in Mo and W dichalcogenides, a cell about twice as large moved formation energies and levels by 0.02 eV on average (under 1% of the mean energy or gap), though a shallow carrier's can move by 0.2. In that functional VASP repeated 49 formation energies to 0.02 eV on average (0.7% of their mean size), and 99 levels to under 0.01 eV (0.3% of the gap). In 59 cases from across this kind, a search with three times the starts found an HSE06 state that was over 0.1 eV lower (4% of a typical gap) at 10 of 195 charges, by up to 0.85 eV, though at none in a Mo or W dichalcogenide.", "definitions": "A defect counts as named while its guests stay near their sites and no other atom leaves its own by most of a bond. Other defects of the same atoms, such as swaps, weren't searched in full. Charge transition levels are thermodynamic, between the lowest shapes and spins found at each charge, and include the weakly screened energy of charging a sheet in vacuum. Of the band gaps, only the screened hybrid's and G₀W₀'s have that energy too, so a level just beyond another method's edge (a negative depth) can be inside a free sheet's gap. The screened hybrid's depths can be a few tenths of an eV too large, as its gap is mostly wider than G₀W₀'s and lacks spin–orbit coupling. A substrate or a dielectric would narrow the gap, and make donors and acceptors shallower. A carrier spreads over the cell if its mean weight on the outer half of the atoms is over 60% of that on all. A charge that is only such a carrier isn't counted, and a method that doesn't hold a charge has no value for its levels. A defect that is positive at mid-gap acts as a donor, and one that is negative as an acceptor, while a neutral one may still be a deep trap. There two charges are given where a level lies within 0.1 eV, and a neutral defect's spread carrier counts as given up. The screening length is 2π times the in-plane polarisability. One-electron levels are Kohn–Sham eigenvalues above that method's valence band, aligned by the far atoms with no charge correction. They're among the ten bands on either side of the last filled one, less those that spread over the cell. Without spin or spin–orbit coupling each holds two electrons. HSE06's solid reservoirs have r²SCAN+rVV10's cells, which are scaled to its own minimum unless they hold layers, chains or molecules. In a limit that is rich in one of the host's elements, the monolayer sets the other's, and no further compound is considered. A method in which the monolayer is unstable against its elements has no such limits. Heights count from the bent sheet, and nearest atoms are in Å from the defect's middle, with z along the normal. Moments are Hirshfeld's. A small v is a vacancy.", "notes": ["At the charge +2, r²SCAN+rVV10 didn't hold a further hole at the defect.", "At the charge +1, r²SCAN+rVV10 didn't hold a further hole at the defect.", "At the charge -1, r²SCAN+rVV10 didn't hold a further electron at the defect.", "At the charge -2, r²SCAN+rVV10 didn't hold a further electron at the defect."], "host_values": {"lattice_constants_Å": {"HSE06": [3.287], "r²SCAN+rVV10": [3.299], "rev-vdW-DF2": [3.304]}, "bonds_in_HSE06_Å": {"W–Se": [2.52]}, "band_gap_eV": {"HSE06": 2.08, "screened hybrid": 2.58, "r²SCAN+rVV10": 1.7, "rev-vdW-DF2": 1.6, "r²SCAN+rVV10 with spin–orbit coupling": 1.41, "G₀W₀ from r²SCAN, on HSE06's structure": 2.35}, "valence_band_from_the_vacuum_eV": {"HSE06": -5.47, "screened hybrid": -5.77, "r²SCAN+rVV10": -5.34, "rev-vdW-DF2": -5.31, "r²SCAN+rVV10 with spin–orbit coupling": -5.09}, "static_screening_length_in_r²SCAN+rVV10_Å": 44.1, "formation_energy_eV_per_formula_unit": {"HSE06": -1.94, "r²SCAN+rVV10": -1.62, "rev-vdW-DF2": -1.48}}, "formation_energy_when_neutral_eV": {"from α-S and solid Se (P3_121)": {"HSE06": -0.78, "r²SCAN+rVV10": -0.91, "rev-vdW-DF2": -1.0, "r²SCAN+rVV10 in the large cell": -0.91}, "on the two limits": "They are lower bounds, since a guest's own compounds with the host's elements may form first, which can raise them by several eV.", "W-rich, with S from α-S": {"HSE06": -2.72, "r²SCAN+rVV10": -2.53, "rev-vdW-DF2": -2.48}, "Se-rich, with S from α-S": {"HSE06": -0.78, "r²SCAN+rVV10": -0.91, "rev-vdW-DF2": -1.0}}, "energy_to_part_it_into_its_two_neutral_defects_eV": {"HSE06": -0.01, "r²SCAN+rVV10": -0.01, "rev-vdW-DF2": -0.01}, "charge_with_the_Fermi_level_at_mid_gap": {"HSE06": "0", "screened hybrid": "0", "r²SCAN+rVV10": "0", "rev-vdW-DF2": "0"}, "charges_stable_within_the_gap": {"HSE06": [0], "screened hybrid": [0]}, "charge_transition_levels": [], "agreement_of_the_methods": "HSE06, r²SCAN+rVV10 and rev-vdW-DF2 agree on the sign of the formation energy from the elements, and span 0.22 eV, or 22% of the largest. HSE06, screened hybrid, r²SCAN+rVV10 and rev-vdW-DF2 agree on its charge at mid-gap.", "states": [{"charge": 0, "method": "HSE06", "net_spin_μB": 0, "structure": "One S lies 0.18 Å inwards from a site of Se, with 3 W at 2.40 Å. One S lies 0.18 Å inwards from a site of Se, with 3 W at 2.40 Å. The two sites are 3.29 Å apart, in one plane of atoms. The S and the other S are 3.23 Å apart.", "Bader_charges_e": ["S -0.79", "S -0.79"], "one_electron_levels_in_the_gap_eV": {"HSE06": [], "r²SCAN+rVV10 with spin–orbit coupling": []}, "nearest_atoms": ["S 0.81 -1.40 1.44", "S -0.81 1.40 1.44", "W 2.44 -0.48 -0.06", "W 0.80 2.36 -0.06", "W 0.82 -3.29 -0.05", "W -2.44 2.36 -0.05", "W -0.80 -0.46 -0.08", "Se 0.83 -1.42 -1.76", "Se -0.82 1.43 -1.76", "Se -2.42 -1.40 1.61", "Se 2.43 1.40 1.62", "Se 2.45 -4.24 1.63", "Se 4.07 -1.42 1.63", "Se -2.45 4.24 1.63", "Se 0.81 4.24 1.63", "Se -4.07 1.42 1.63", "Se -0.81 -4.24 1.63"]}], "run_times": ["r²SCAN+rVV10 single point in our DFT code (48 atoms): 18 s on 4 vCPUs (AMD EPYC).", "r²SCAN+rVV10 rough relaxations of the search, up to eight in turn, in our DFT code, 13 runs (48 atoms): 42 to 1,037 s each on 4 vCPUs (AMD EPYC 9755).", "relaxations with a learned potential, and not DFT (48 atoms): 2 s on one shared H100.", "r²SCAN+rVV10 single point in our DFT code, 3 runs (108 atoms): 36 to 80 s each on 16 vCPUs (AMD EPYC, AMD EPYC 9755).", "r²SCAN+rVV10 relaxation in our DFT code, 7 runs (108 atoms): 100 to 463 s each on 16 vCPUs (AMD EPYC 9755, Intel Xeon Platinum 8488C).", "HSE06 single point in our DFT code (108 atoms): 14 s on one H200.", "HSE06 relaxation in our DFT code (108 atoms): 19 s on one H100.", "HSE06 search for a lower electronic state in our DFT code (108 atoms): 51 s on one H100.", "r²SCAN+rVV10 search for a lower electronic state in our DFT code (108 atoms): 626 s on 16 vCPUs (Intel Xeon 6975P-C).", "screened hybrid single point in our DFT code (108 atoms): 24 s on one H100.", "screened hybrid single point with a search for a lower electronic state in our DFT code (108 atoms): 48 s on one H100.", "rev-vdW-DF2 single point in our DFT code (108 atoms): 27 s on 16 vCPUs (AMD EPYC).", "rev-vdW-DF2 relaxation with a search for a lower electronic state in our DFT code (108 atoms): 98 s on 16 vCPUs (AMD EPYC 9755).", "r²SCAN+rVV10 spin–orbit single point in our DFT code (108 atoms): 14 s on one H100.", "r²SCAN+rVV10 spin–orbit single point with a search for a lower electronic state in our DFT code (108 atoms): 22 s on one H100.", "r²SCAN+rVV10 single point in our DFT code (243 atoms): 13 s on one H200.", "r²SCAN+rVV10 relaxation in our DFT code (243 atoms): 18 s on one H100."]}